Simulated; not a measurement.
{"formula": "KAu(IO3)4", "space_group": "C2", "property": "point defect", "of": {"defect": "K on Au's site"}, "method": {"name": "r²SCAN supercell at one k-point, searched from several starting structures in PBEsol, relaxed in VASP, given its energies by single points in our DFT code, corrected for its size, and set against HSE06's band edges", "program": "VASP 6.6.1 for the supercells' structures, with our DFT code for their energies, our DFT code for the band edges and the permittivity, and pydefect 0.10.1 for the correction", "known_error": "This sort of defect wasn't checked systematically, but donors' levels deeper than 0.1 eV were 0.4 eV from measured ones on average, and anion vacancies' 0.6 eV; formation energies were 0.5 eV off for Schottky and Frenkel pairs, nearly all in halides, and a like calculation of neutral oxygen vacancies was 0.8 eV off. All those tests but the oxygen vacancies' had VASP's energies for the supercells, and not our DFT code's. The cells weren't relaxed again in our DFT code, which would usually change the energies only slightly."}, "notes": ["Charges from +2 to −2 were calculated, in a supercell of 72 atoms whose images lie 10.0 Å apart. There, at one mean-value k-point, away from Γ, VASP relaxed 16 defect structures with PBEsol, and then, with r²SCAN, the best at each charge that the defect held. A relaxation stops, often at its first step in the second functional, once it is predicted to gain under 4 meV more in the first or 8 meV in the second, and that gain is counted. One that runs out of steps may have up to 50 meV left. The size correction (after Kumagai and Oba) uses a static permittivity of 6.8 to 11.2 by axis.", "The remaining notes are on the crystal's structure and ground state.", "In our tests on compounds of Rh, Ir, Pd, Pt or Au with oxygen or a halogen, the gap in r²SCAN was typically 30 to 50% narrower than HSE06's, which may itself be too wide."], "caution": "Some of these results are doubtful; see the notes after them.", "structure": {"cell": {"a": 13.477, "b": 5.485, "c": 8.373, "beta": 108.96}, "sites": [["K", "2a", 0, -0.008, 0], ["Au", "2b", 0, 0.8187, 0.5], ["I", "4c", 0.1533, 0.506, 0.3423], ["I", "4c", 0.1786, 0.5553, 0.8341], ["O", "4c", 0.0263, 0.4297, 0.1983], ["O", "4c", 0.1029, 0.8366, 0.7308], ["O", "4c", 0.1177, 0.82, 0.4043], ["O", "4c", 0.15, 0.3466, 0.5291], ["O", "4c", 0.1984, 0.1473, 0.1888], ["O", "4c", 0.1962, 0.6819, 0.0409]], "relaxed_in": "r²SCAN", "starting_structure": "a calculated one from the Materials Project"}, "values": {"host_band_gap_eV": 3.74, "stable_charges": null, "transition_levels": [{"charges": "+2/+1", "above_valence_band_eV": null, "below_conduction_band_eV": null}, {"charges": "+1/0", "above_valence_band_eV": null, "below_conduction_band_eV": null}, {"charges": "0/-2", "above_valence_band_eV": 1.85, "below_conduction_band_eV": 1.89}], "formation_energy_with_fermi_level_at_valence_band_top_eV": {"+2": null, "+1": null, "0": 2.53, "-2": 6.24}, "formation_energy_with_fermi_level_in_mid_gap_eV": 2.5, "growth_for_these_energies": {"chemical_potentials_from_elements_at_0_K_eV": {"K": -4.46, "Au": -0.36}, "in_equilibrium_with": ["solid K₂Au(IO₃)₅ from the Materials Project", "solid Au₂O₃ from the Materials Project"]}}, "ground_state": {"method": "r²SCAN", "program": "our DFT code", "energy_above_hull_meV_per_atom": 0, "magnetic_order": "none"}, "notes_on_the_results": {"notes": ["Aligned by the mean electrostatic potential, HSE06's valence-band top lies 0.69 eV below r²SCAN's, and its conduction-band bottom 0.44 eV above r²SCAN's, whose gap is 2.61 eV with the supercell's settings. These values leave out spin–orbit coupling, which widens the ground state's gap by 0.02 eV. Unless it is said below, a deep level stays put while those edges move, so its depth changes by that edge's shift.", "The formation energies and levels are from single points in our DFT code with r²SCAN, at the same k-point, on the structures that VASP relaxed: the perfect cell's and the defect's at charges of +2, +1, 0, −1 and −2, and also as the trapped hole distorts it. The elements' energies are our DFT code's too, as the chemical potentials are. The structures, the spins, the orbitals that decide which states count and the relaxation that follows a capture are VASP's. So are r²SCAN's own gap and band edges above.", "The level (+1/0) isn't settled: at a charge of +1, its electron might trap itself in so polar a crystal, and no distortion that would trap it was calculated. The charge of 0 may not be stable at all, since the state at a charge of +1 may lie lower. The level (0/−2) takes more than one electron at once, but there the charge −1 lies 0.02 eV higher with its hole self-trapped (and its self-interaction taken out), so near that a negative U isn't shown.", "At a charge of −2, it has 6 O at 2.60 to 2.63 Å, where Au had 4 O at 1.99 Å, and lies 1.3 Å off the site, and 2 O atoms have moved 1.1 Å off their sites. At a charge of 0, it has 6 O at 2.52 to 2.91 Å, where Au had 4 O at 1.99 Å, and lies 1.6 Å off the site, and 2 O atoms have moved 0.9 to 1.2 Å off their sites, and two O have formed a bond of 1.44 Å. At a charge of +2, it has 7 O at 2.57 to 2.96 Å, where Au had 4 O at 1.99 Å, and lies 1.5 Å off the site, and 4 O atoms have moved 1.0 to 1.2 Å off their sites, and two O have formed a bond of 1.42 Å.", "By these energies the crystal can't form from I₂ and O₂ at 1000 K and 1 bar (−1.06 eV for I and −1.10 eV for O), so the growth that needs the least of those gases is taken, whether or not it is the best.", "The following capture's numbers are only for information, and aren't settled, since one of its two states is never stable. At a charge of −1 the defect can capture an electron from the conduction-band bottom, which frees 1.90 eV. The atoms then move, by 5.5 amu^½ Å in mass-weighted distance, and give 1.25 eV to phonons, so the emission peaks at 0.65 eV. Of that relaxation, 0.27 eV is the correction for the cell's size, mostly for the ions' polarisation beyond it. The motion and its forces are only those within the cell. By the forces that set off that motion, the phonons' mean energy is 48 meV, and so the Huang–Rhys factor is 26. That makes the band 0.58 eV wide at half its height in the cold, and 0.68 eV at 300 K. The two states' parabolas cross 0.09 eV up, which is the classical barrier to capture without light. Any error in HSE06's gap passes into these energies. This capture is at the level (−1/−2), 1.84 eV above the valence-band top and 1.90 eV below the conduction-band bottom. That isn't among the levels above, since the state at a charge of −1 misses being stable by 0.02 eV where it comes nearest. In that state the hole traps itself. It is shared by two O, which close from 2.63 to 2.30 Å and hold 46% and 43% of its orbital. Another bond of 2.50 Å, between one I and one O, shortens by 0.21 Å. Stiff modes rule the phonons' mean energy, so the Huang–Rhys factor is a lower bound. By these energies so much of what the capture frees goes to phonons that it would hardly give light, so its peak and width are only for information. The electron is taken from its band's edge, though by this method it first traps itself in this crystal, by 0.88 eV, which would lower the zero-phonon line by as much. In our tests in GaN, this method's emission peaks were 0.15 to 0.9 eV too low.", "At a charge of +2 at least one starting structure didn't settle, or rearranged the whole cell, and is left out.", "A state at a charge of +1 isn't counted, since this method can't put a further, loosely held hole on the same footing as the trapped first one.", "There is only a bound on the energy at a charge of +1, so the levels on either side aren't settled.", "With the Fermi level at the valence-band top, the formation energy is 4.40 eV at a charge of −1. By these runs that charge is never stable.", "With the Fermi level less than 0.62 eV below the conduction-band bottom its energy is below zero, so it would form until it had pushed the Fermi level back. The supercell's shape and volume were held, and the strain around this K reaches its images, so the formation energies may be too high or too low.", "This K has no valence electron left to give once the defect's charge is −2, so at 0 and +2 the further holes are on the host's atoms. Only the nearest neighbours are listed, so longer bonds may be left out. HSE06 often makes so wide a gap too narrow, by a few tenths of an eV or, in the widest, by over 2 eV, so levels may lie further from one edge or both than is given, and one just inside the true gap may be missed. The edges' error also passes into the formation energies of charged states, and of those with a shallow or localised carrier.", "Another form of this crystal is 2 meV per atom lower, so this one may be unstable to a distortion that this supercell can't hold.", "With two or more holes, this defect may have a lower structure than the search found, since two O atoms can then bond, and not every pair was tried. So the values that this is likeliest to change aren't given, and the others are for the structures that were found.", "At one or more charges, the potentials at the distant atoms, on which the correction for the supercell's size is aligned, disagree among themselves. So that correction is unusually uncertain there, and the values that it's likeliest to spoil aren't given."]}, "run_times": {"this_property": ["Our DFT code, r²SCAN single point (18 atoms, 36 k-points): 22 s on 4 vCPUs (Intel Xeon).", "Our DFT code, HSE06 single point with band energies (18 atoms, 36 k-points, bands at 3 k-points): 4.1 min on 16 vCPUs (Intel Xeon).", "Our DFT code, r²SCAN single point with band energies (18 atoms, 72 k-points, bands at 4 k-points): 38 s on 4 vCPUs (Intel Xeon).", "Our DFT code, r²SCAN DFPT Γ-point phonons, permittivity and Born charges with their ground state (18 atoms, 50 k-points, further k-points of its own for the field's response): 96 s on 16 vCPUs (Intel Xeon).", "pydefect, finite-size charge corrections, 24 runs: 2 to 6 s each on 4 vCPUs, summing to 70 s.", "Our DFT code, r²SCAN single point, 7 runs (72 atoms, 1 k-point): from 28 s (charged cell) to 1.7 min (spin-polarised, charged cell) on 4 vCPUs (Intel Xeon), summing to 7.1 min.", "Our DFT code, r²SCAN single point with band energies (18 atoms, 72 k-points, bands at 14 k-points): 1.7 min on 4 vCPUs (Intel Xeon).", "Its runs, timed or not, include those on the perfect crystal, and any on an element, but not those behind its hull of competing phases."]}}